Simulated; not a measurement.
{"formula": "Si3N4", "space_group": "P31c", "property": "a dopant's or impurity's charge states, levels and formation energy", "of": {"defect": "Ag on Si's site", "site": ["Si", "6c", 0.082, 0.5124, 0]}, "series": ["Guests on Si's site in Si3N4 (P31c)", "Ag on Si's site in different crystals"], "results": {"r²SCAN": {"method": {"name": "r²SCAN supercell at one k-point, searched from several starting structures in PBEsol, corrected for its size, and set against HSE06's band edges, with the energies of the states that are stable or nearly so from a larger supercell of 168 atoms", "program": "VASP 6.6.1 for the supercells and the alignment of the band edges, and our DFT code for the host's permittivities, gap in HSE06 and competing phases, with our own scripts for the search, the relaxations and the size correction", "known_error": "As it's run here, against 33 measured levels of 4d and 5d metals on a site (21 in Si or Ge), this method was 0.18 eV off on average, or 14% of the gap (35% at worst), and mostly too high, where guessing mid-gap is 26% off. Any that it didn't find in the gap (5) count as at its edge. That passed our mark. The tests of the method as it's run here weren't blind: the calculation, and our rules for which values count, were refined after results on those cases had been seen, though nothing was fitted to them. Formation energies were checked only for 8 interstitial 3d metals in Si, and were 0.43 eV (16%) from measured ones on average, and mostly too low.", "formation_energies": "They are VASP's, all lowered by 0.06 eV, which is our DFT code's difference from it on single points at a charge of −2, each with its own elements. That is because VASP's PAW files here are lighter."}, "values": {"host_band_gap_in_HSE06_eV": 6.13, "stable_charges": [1, 0, -1, -2, -3], "transition_levels": [{"charges": "+1/0", "above_valence_band_eV": 0.73, "below_conduction_band_eV": 5.4}, {"charges": "0/-1", "above_valence_band_eV": 1.65, "below_conduction_band_eV": 4.48}, {"charges": "-1/-2", "above_valence_band_eV": 2.48, "below_conduction_band_eV": 3.65}, {"charges": "-2/-3", "above_valence_band_eV": 3.67, "below_conduction_band_eV": 2.46}], "formation_energy_with_fermi_level_at_valence_band_top_eV": {"+1": 7.94, "0": 8.67, "-1": 10.33, "-2": 12.81, "-3": 16.48}, "formation_energy_with_fermi_level_in_mid_gap_eV": 6.68, "growth_for_these_energies": {"favours_the_defect": "most", "chemical_potentials_from_elements_at_0_K_eV": {"Ag": 0.0, "Si": -1.6}, "in_equilibrium_with": ["elemental Ag", "N₂ gas at 1000 K and 1 bar"]}, "unpaired_electrons": {"+1": null, "0": null, "-1": null, "-2": 1, "-3": 0}}, "bader_charges": {"method": "Bader's partition of r²SCAN's density in our DFT code, on VASP's structures and spins, in units of e. They are usually much smaller than formal charges.", "by_the_cell's_charge": {"+1": {"guest": 1.06, "atom_that_it_replaces": 3.21, "nearest_neighbours": [{"element": "N", "count": 4, "mean_charge": -1.85, "in_the_perfect_crystal": -2.41}]}, "0": {"guest": 1.0, "atom_that_it_replaces": 3.21, "nearest_neighbours": [{"element": "N", "count": 5, "mean_charge": -2.02, "in_the_perfect_crystal": -2.41}]}, "−1": {"guest": 0.89, "atom_that_it_replaces": 3.21, "nearest_neighbours": [{"element": "N", "count": 4, "mean_charge": -2.07, "in_the_perfect_crystal": -2.41}]}, "−2": {"guest": 0.72, "atom_that_it_replaces": 3.21, "nearest_neighbours": [{"element": "N", "count": 4, "mean_charge": -2.18, "in_the_perfect_crystal": -2.41}]}, "−3": {"guest": 0.48, "atom_that_it_replaces": 3.21, "nearest_neighbours": [{"element": "N", "count": 4, "mean_charge": -2.28, "in_the_perfect_crystal": -2.41}]}}}, "second_code": {"method": "Our DFT code repeated the stable states in r²SCAN as single points on VASP's structures and spins, with its own PAW files and its own energies of the elements. It then searched each for a lower electronic state, with the spin free and the atoms held. The structures, the band edges, any change in a larger supercell and any hydrogen-like estimate are taken from the first calculation, so those aren't checked.", "levels_above_valence_band": {"(+1/0)": {"VASP_eV": 0.73, "dft_eV": 0.72, "difference_as_percent_of_the_gap": -0.2}, "(0/−1)": {"VASP_eV": 1.65, "dft_eV": 1.63, "difference_as_percent_of_the_gap": -0.3}, "(−1/−2)": {"VASP_eV": 2.48, "dft_eV": 2.46, "difference_as_percent_of_the_gap": -0.4}, "(−2/−3)": {"VASP_eV": 3.67, "dft_eV": 3.62, "difference_as_percent_of_the_gap": -0.7}}, "formation_energy_from_the_elements_in_mid_gap": {"VASP_eV": 8.33, "dft_eV": 8.27, "difference_as_percent": -0.7}, "search_by_charge": {"+1": "It found no state more than 0.05 eV lower.", "0": "It found no state more than 0.05 eV lower.", "−1": "It found no state more than 0.05 eV lower.", "−2": "It found no state more than 0.05 eV lower.", "−3": "It found no state more than 0.05 eV lower."}}, "g0w0": {"method": "Our DFT code ran G₀W₀ from r²SCAN, without spin–orbit coupling, on the host's own cell, with a k-mesh of 3×2×2, and on the defect's closed shells, with the supercell's 84 sites and one k-point. A closed shell's quasiparticle gives the level with the atoms held, and our own code corrects that for the cell's size, taking its charge as a point. VASP's energy of the relaxation that follows is added where an electron leaves, and subtracted where one arrives. A level that takes several electrons at once is the mean of its steps. These levels weren't converged in the cell's size or checked against measurements, and a d or f level can depend strongly on the functional from which G₀W₀ starts.", "host's_gap_eV": 6.94, "levels": {"(0/−1)": {"r²SCAN's_level_as_percent_of_HSE06's_gap": 27, "G₀W₀'s_level_above_its_valence_band_eV": 1.84, "as_percent_of_its_gap": 26, "steps": [{"from_charge": -1, "to_charge": 0, "G₀W₀'s_level_with_the_atoms_held_eV": 1.35, "r²SCAN's_relaxation_energy_eV": 0.5, "change_in_a_larger_supercell_eV": -0.02}]}, "(−1/−2)": {"r²SCAN's_level_as_percent_of_HSE06's_gap": 40, "G₀W₀'s_level_above_its_valence_band_eV": 2.52, "as_percent_of_its_gap": 36, "steps": [{"from_charge": -1, "to_charge": -2, "G₀W₀'s_level_with_the_atoms_held_eV": 3.27, "r²SCAN's_relaxation_energy_eV": 0.72, "change_in_a_larger_supercell_eV": -0.02}]}, "(−2/−3)": {"r²SCAN's_level_as_percent_of_HSE06's_gap": 60, "G₀W₀'s_level_above_its_valence_band_eV": 3.72, "as_percent_of_its_gap": 54, "steps": [{"from_charge": -3, "to_charge": -2, "G₀W₀'s_level_with_the_atoms_held_eV": 2.94, "r²SCAN's_relaxation_energy_eV": 0.82, "change_in_a_larger_supercell_eV": -0.04}]}}}}, "HSE06": {"method": {"name": "HSE06 supercell at one k-point, with the atoms relaxed from where r²SCAN left them after a search in PBEsol, and also from where the other hybrid did, and corrected for its size, with r²SCAN's changes of energy in a larger supercell of 168 atoms", "program": "Our DFT code, after the semilocal runs in VASP 6.6.1, with our own scripts for the search, the relaxations and the size correction", "known_error": "As it's run here, against 33 measured levels of 4d and 5d metals on a site (21 in Si or Ge), this method was 0.12 eV off on average, or 10% of the gap (32% at worst), and mostly too high, where guessing mid-gap is 26% off. Any that it didn't find in the gap (6) count as at its edge. That passed our mark. The tests of the method as it's run here weren't blind: the calculation, and our rules for which values count, were refined after results on those cases had been seen, though nothing was fitted to them."}, "values": {"host_band_gap_eV": 6.13, "stable_charges": [1, 0, -1, -2, -3], "transition_levels": [{"charges": "+1/0", "above_valence_band_eV": 0.31, "below_conduction_band_eV": 5.82}, {"charges": "0/-1", "above_valence_band_eV": 1.31, "below_conduction_band_eV": 4.82}, {"charges": "-1/-2", "above_valence_band_eV": 2.14, "below_conduction_band_eV": 4.0}, {"charges": "-2/-3", "above_valence_band_eV": 3.42, "below_conduction_band_eV": 2.71}], "capture_of_a_carrier": {"charge_before": -3, "captures": "hole", "zero_phonon_line_eV": 3.42, "relaxation_energy_eV": 0.95, "mean_phonon_energy_meV": 67, "huang_rhys_factor": null, "classical_barrier_to_nonradiative_capture_eV": 1.62, "emission_peak_if_radiative_eV": 2.48, "emission_width_at_300_K_eV": 0.64}}}, "DD-RSH-CAM": {"method": {"name": "DD-RSH-CAM supercell at one k-point, with the atoms relaxed from where r²SCAN left them after a search in PBEsol, and also from where the other hybrid did, and from its own state with a further hole, and corrected for its size, with r²SCAN's changes of energy in a larger supercell of 168 atoms", "program": "Our DFT code, after the semilocal runs in VASP 6.6.1, with our own scripts for the search, the relaxations and the size correction", "known_error": "As it's run here, against 31 measured levels of 4d and 5d metals on a site (21 in Si or Ge), this method was 0.17 eV off on average, or 13% of the gap (32% at worst), and mostly too high, where guessing mid-gap is 25% off. Any that it didn't find in the gap (6) count as at its edge. That passed our mark. It gave no value for 2 more. The tests of the method as it's run here weren't blind: the calculation, and our rules for which values count, were refined after results on those cases had been seen, though nothing was fitted to them."}, "values": {"host_band_gap_eV": 7.26, "stable_charges": [1, 0, -1, -2, -3], "transition_levels": [{"charges": "+1/0", "above_valence_band_eV": 0.87, "below_conduction_band_eV": 6.39}, {"charges": "0/-1", "above_valence_band_eV": 1.81, "below_conduction_band_eV": 5.45}, {"charges": "-1/-2", "above_valence_band_eV": 2.74, "below_conduction_band_eV": 4.52}, {"charges": "-2/-3", "above_valence_band_eV": 4.05, "below_conduction_band_eV": 3.21}], "capture_of_a_carrier": {"charge_before": -3, "captures": "hole", "zero_phonon_line_eV": 4.05, "relaxation_energy_eV": 1.03, "mean_phonon_energy_meV": 74, "huang_rhys_factor": null, "classical_barrier_to_nonradiative_capture_eV": 2.2, "emission_peak_if_radiative_eV": 3.02, "emission_width_at_300_K_eV": 0.69}}}}, "formation_energy_from_the_elements_in_mid_gap": {"about": "The guest comes from its element at 0 K, and any atom that it replaces returns to its own, so no compound limits their chemical potentials. The Fermi level is in the middle of HSE06's gap, and each method has its own lowest charge there. The elements have r²SCAN's structures and magnetic orders in each method, but for weak moments and moves worth under 0.05 eV, and any change that r²SCAN found in a larger supercell is added in each, unless the notes on HSE06 say otherwise. Unless it's noted otherwise, the r²SCAN and rev-vdW-DF2 values are VASP's, shifted by our DFT code's difference from it on single points in r²SCAN. The HSE06 value comes from the same code and supercells as its levels, with no dispersion forces. The rev-vdW-DF2 value comes from single points in VASP on r²SCAN's structures and spins, at each charge within 0.5 eV of the lowest in r²SCAN. HSE06's and rev-vdW-DF2's formation energies haven't been checked against measurements.", "r²SCAN": {"program": "VASP, shifted towards our DFT code", "charge": -2, "energy_eV": 8.27}, "HSE06": {"program": "our DFT code", "charge": -2, "energy_eV": 8.31, "by_charge_with_fermi_level_at_valence_band_top_eV": {"+1": 10.68, "0": 10.99, "−1": 12.31, "−2": 14.44, "−3": 17.87}}, "rev-vdW-DF2": {"program": "VASP, shifted towards our DFT code", "charge": -2, "energy_eV": 7.91}, "agreement": {"on_the_sign": "they agree", "spread_eV": 0.4, "spread_as_percent_of_the_mean_size": 5}}, "explaining_quantities": {"about": "These are for the first supercell, and the charges that came out stable, except those whose energy is only an estimate. Each functional relaxes from the last one's structure, and stops once it's predicted to gain under 8 meV more (16 in r²SCAN, after its first step), so distances may be a few hundredths of an Å off its own minimum, or still the last one's. One k-point can split bonds that should be equal, by as much as 6% for a soft centre in a narrow gap, and so a splitting of that size doesn't show a real distortion. A guest's move off its site may be false too. Orbitals are Kohn–Sham ones at the supercell's one k-point, which misses the band edges, and count from that functional's own valence-band top with no correction for the cell's charge, so they aren't transition levels. The nearest atoms needn't all be bonded.", "host_band_edges_on_r²SCAN's_structure_with_the_mean_potentials_aligned": {"r²SCAN": {"valence_band_top_eV": 0.0, "conduction_band_bottom_eV": 5.33}, "HSE06": {"valence_band_top_eV": -0.71, "conduction_band_bottom_eV": 5.42}}, "host_static_permittivity_in_r²SCAN_principal_values": [7.6, 7.8, 7.8], "r²SCAN": {"moments_and_shares": "within VASP's atomic spheres", "nearest_atoms_of_the_replaced_atom_Å": {"N": [1.73, 1.74, 1.74, 1.75]}, "by_charge": {"+1": {"is_settled": false, "nearest_atoms_Å": {"N": [1.96, 2.02, 2.04, 2.06]}, "guest_off_its_site_Å": 0.25, "largest_move_of_a_host_atom_Å": 0.35, "the_cell's_moment_μB": 2, "moment_on_the_guest_μB": 0.39, "highest_filled_orbital": {"eV": -0.15, "percent_on_the_guest": 2}, "lowest_empty_orbital": {"eV": 0.27, "percent_on_the_guest": 28}}, "0": {"is_settled": false, "nearest_atoms_Å": {"N": [1.99, 2.05, 2.05, 2.09, 2.37]}, "guest_off_its_site_Å": 0.29, "largest_move_of_a_host_atom_Å": 0.46, "the_cell's_moment_μB": 1, "moment_on_the_guest_μB": 0.23, "highest_filled_orbital": {"eV": 0.19, "percent_on_the_guest": 26}, "lowest_empty_orbital": {"eV": 0.79, "percent_on_the_guest": 33}}, "-1": {"is_settled": false, "nearest_atoms_Å": {"N": [1.99, 2.05, 2.07, 2.12]}, "guest_off_its_site_Å": 0.22, "largest_move_of_a_host_atom_Å": 0.43, "the_cell's_moment_μB": 0, "highest_filled_orbital": {"eV": 0.73, "percent_on_the_guest": 36}, "lowest_empty_orbital": {"eV": 1.32, "percent_on_the_guest": 41}}, "-2": {"nearest_atoms_Å": {"N": [2.04, 2.06, 2.14, 2.16]}, "guest_off_its_site_Å": 0.25, "largest_move_of_a_host_atom_Å": 0.54, "the_cell's_moment_μB": 1, "moment_on_the_guest_μB": 0.34, "highest_filled_orbital": {"eV": 1.22, "percent_on_the_guest": 46}, "lowest_empty_orbital": {"eV": 1.97, "percent_on_the_guest": 47}}, "-3": {"nearest_atoms_Å": {"N": [2.08, 2.09, 2.15, 2.53]}, "guest_off_its_site_Å": 0.69, "largest_move_of_a_host_atom_Å": 0.61, "the_cell's_moment_μB": 0, "highest_filled_orbital": {"eV": 1.74, "percent_on_the_guest": 47}, "lowest_empty_orbital": {"eV": 5.7, "percent_on_the_guest": 3}}}}, "HSE06": {"moments_and_shares": "Hirshfeld's and Voronoi's, in our DFT code", "nearest_atoms_of_the_replaced_atom_Å": {"N": [1.73, 1.74, 1.74, 1.75]}, "by_charge": {"+1": {"nearest_atoms_Å": {"N": [1.94, 2.01, 2.02, 2.06, 2.42]}, "guest_off_its_site_Å": 0.25, "largest_move_of_a_host_atom_Å": 0.34, "the_cell's_moment_μB": 2, "moment_on_the_guest_μB": 0.4, "highest_filled_orbital": {"eV": -0.15, "percent_on_the_guest": 1}, "lowest_empty_orbital": {"eV": 1.0, "percent_on_the_guest": 19}}, "0": {"nearest_atoms_Å": {"N": [1.96, 2.03, 2.03, 2.08, 2.34]}, "guest_off_its_site_Å": 0.3, "largest_move_of_a_host_atom_Å": 0.44, "the_cell's_moment_μB": 1, "moment_on_the_guest_μB": 0.25, "highest_filled_orbital": {"eV": 0.12, "percent_on_the_guest": 14}, "lowest_empty_orbital": {"eV": 1.58, "percent_on_the_guest": 23}}, "-1": {"nearest_atoms_Å": {"N": [1.96, 2.04, 2.04, 2.12]}, "guest_off_its_site_Å": 0.24, "largest_move_of_a_host_atom_Å": 0.42, "the_cell's_moment_μB": 0, "highest_filled_orbital": {"eV": 0.66, "percent_on_the_guest": 21}, "lowest_empty_orbital": {"eV": 2.22, "percent_on_the_guest": 32}}, "-2": {"nearest_atoms_Å": {"N": [2.04, 2.05, 2.1, 2.15]}, "guest_off_its_site_Å": 0.22, "largest_move_of_a_host_atom_Å": 0.51, "the_cell's_moment_μB": 1, "moment_on_the_guest_μB": 0.4, "highest_filled_orbital": {"eV": 1.11, "percent_on_the_guest": 28}, "lowest_empty_orbital": {"eV": 2.96, "percent_on_the_guest": 39}}, "-3": {"nearest_atoms_Å": {"N": [2.07, 2.08, 2.12, 2.52]}, "guest_off_its_site_Å": 0.68, "largest_move_of_a_host_atom_Å": 0.59, "the_cell's_moment_μB": 0, "highest_filled_orbital": {"eV": 1.63, "percent_on_the_guest": 32}, "lowest_empty_orbital": {"eV": 6.5, "percent_on_the_guest": 1}}}}, "DD-RSH-CAM": {"moments_and_shares": "Hirshfeld's and Voronoi's, in our DFT code", "nearest_atoms_of_the_replaced_atom_Å": {"N": [1.73, 1.74, 1.74, 1.75]}, "by_charge": {"+1": {"nearest_atoms_Å": {"N": [1.91, 1.99, 2.04, 2.27]}, "guest_off_its_site_Å": 0.36, "largest_move_of_a_host_atom_Å": 0.39, "the_cell's_moment_μB": 2, "moment_on_the_guest_μB": 0.25, "highest_filled_orbital": {"eV": -0.13, "percent_on_the_guest": 1}, "lowest_empty_orbital": {"eV": 2.54, "percent_on_the_guest": 9}}, "0": {"nearest_atoms_Å": {"N": [2.0, 2.04, 2.05, 2.07]}, "guest_off_its_site_Å": 0.17, "largest_move_of_a_host_atom_Å": 0.38, "the_cell's_moment_μB": 3, "moment_on_the_guest_μB": 0.73, "highest_filled_orbital": {"eV": -0.05, "percent_on_the_guest": 1}, "lowest_empty_orbital": {"eV": 2.75, "percent_on_the_guest": 25}}, "-1": {"nearest_atoms_Å": {"N": [2.03, 2.03, 2.06, 2.12]}, "guest_off_its_site_Å": 0.21, "largest_move_of_a_host_atom_Å": 0.51, "the_cell's_moment_μB": 2, "moment_on_the_guest_μB": 0.6, "highest_filled_orbital": {"eV": 0.53, "percent_on_the_guest": 17}, "lowest_empty_orbital": {"eV": 3.23, "percent_on_the_guest": 33}}, "-2": {"nearest_atoms_Å": {"N": [2.05, 2.05, 2.08, 2.16]}, "guest_off_its_site_Å": 0.19, "largest_move_of_a_host_atom_Å": 0.51, "the_cell's_moment_μB": 1, "moment_on_the_guest_μB": 0.41, "highest_filled_orbital": {"eV": 1.04, "percent_on_the_guest": 24}, "lowest_empty_orbital": {"eV": 4.25, "percent_on_the_guest": 40}}, "-3": {"nearest_atoms_Å": {"N": [2.08, 2.09, 2.13, 2.53]}, "guest_off_its_site_Å": 0.67, "largest_move_of_a_host_atom_Å": 0.59, "the_cell's_moment_μB": 0, "highest_filled_orbital": {"eV": 1.57, "percent_on_the_guest": 26}, "lowest_empty_orbital": {"eV": 7.63, "percent_on_the_guest": 1}}}}}, "structure": {"host": {"relaxed_in": "r²SCAN", "relaxed_by": "our DFT code", "cell": {"a": 7.753, "c": 5.62}, "sites": [["Si", "6c", 0.082, 0.5124, 0], ["Si", "6c", 0.0863, 0.8328, 0.2922], ["N", "2a", 0, 0, 0.2929], ["N", "2b", "1/3", "2/3", 0.9444], ["N", "6c", 0.0034, 0.6852, 0.0387], ["N", "6c", 0.0456, 0.3902, 0.2727]], "starting_structure": "a calculated one from the Materials Project"}, "defect_in_r²SCAN": {"supercell_vectors_Å": [[3.876, -6.714, 5.62], [-7.753, 0.0, 5.62], [-3.876, -6.714, -5.62]], "the_16_nearest_atoms_from_the_guest_by_charge_Å": {"+1, not settled": [["N", 1.35, 1.37, -0.36], ["N", -0.63, -1.25, -1.46], ["N", -1.5, 1.36, 0.27], ["N", -0.04, -0.88, 1.86], ["N", 2.16, -1.14, 0.25], ["Si", 2.79, 0.51, 0.07], ["Si", 1.45, -1.7, 1.78], ["Si", 0.91, 2.97, 0.09], ["Si", -1.22, -0.48, -2.85], ["Si", -2.42, 1.66, -1.14], ["Si", -0.52, -2.91, -1.13], ["Si", -1.42, 2.25, 1.73], ["N", -1.53, 1.2, -2.55], ["Si", -1.23, -0.46, 2.97], ["Si", 2.4, -2.23, -1.12], ["N", 0.1, 3.07, 1.61]], "0, not settled": [["N", 1.29, 1.37, -0.65], ["N", -0.17, -1.03, 1.76], ["N", -1.55, 1.34, 0.17], ["N", -0.68, -1.25, -1.53], ["N", 2.07, -1.14, 0.16], ["Si", 2.69, 0.52, -0.07], ["Si", 1.34, -1.73, 1.69], ["Si", 0.86, 2.91, -0.05], ["Si", -1.47, 2.22, 1.62], ["Si", -1.29, -0.51, 2.87], ["Si", -0.59, -2.89, -1.22], ["Si", -2.47, 1.63, -1.22], ["Si", -1.26, -0.51, -2.92], ["N", -1.59, 1.18, -2.64], ["N", 0.06, 3.03, 1.5], ["Si", 2.32, -2.24, -1.21]], "-1, not settled": [["N", 1.33, 1.31, -0.69], ["N", -0.11, -1.11, 1.72], ["N", -1.53, 1.38, 0.17], ["N", -0.45, -1.3, -1.62], ["N", 2.26, -1.21, 0.15], ["Si", 2.74, 0.46, -0.11], ["Si", 1.43, -1.76, 1.63], ["Si", 0.92, 2.85, -0.09], ["Si", -1.41, 2.22, 1.59], ["Si", -1.2, -0.53, 2.82], ["Si", -2.39, 1.63, -1.25], ["Si", -1.14, -0.55, -2.92], ["Si", -0.49, -2.91, -1.3], ["N", -1.52, 1.14, -2.67], ["N", 0.13, 3.02, 1.46], ["N", -1.5, 1.19, 2.97]], "-2": [["N", 0.01, -1.26, -1.61], ["N", -1.27, 1.58, 0.32], ["N", 1.66, 1.31, -0.37], ["N", 0.4, -0.87, 1.94], ["Si", -2.05, 1.78, -1.11], ["Si", -0.77, -0.43, -2.81], ["N", 2.74, -1.17, 0.32], ["Si", 1.84, -1.61, 1.77], ["N", -1.17, 1.26, -2.53], ["Si", -0.09, -2.84, -1.18], ["Si", -0.77, -0.39, 2.96], ["Si", -1.06, 2.36, 1.75], ["Si", 3.08, 0.52, 0.07], ["Si", 1.29, 2.88, 0.09], ["N", -0.92, -3.32, 0.28], ["N", 0.48, 3.14, 1.62]], "-3": [["N", 0.46, -1.01, -1.75], ["N", -0.99, 1.82, 0.25], ["N", 0.81, -0.57, 1.9], ["N", 1.97, 1.52, -0.42], ["Si", 0.28, -2.57, -1.29], ["Si", -1.69, 2.03, -1.19], ["Si", -0.4, -0.11, 2.88], ["Si", -0.38, -0.16, -2.88], ["Si", 2.21, -1.34, 1.66], ["N", -0.54, -3.08, 0.17], ["N", -0.81, 1.53, -2.63], ["Si", -0.7, 2.61, 1.64], ["N", 3.12, -0.92, 0.23], ["N", -1.98, -0.77, 2.51], ["Si", 3.39, 0.79, -0.04], ["Si", 1.66, 3.08, -0.01]]}}}, "notes": {"on all the methods": ["Charges from +1 to −3 were calculated, in a supercell of 84 atoms whose images lie 9.6 Å apart. There, at one mean-value k-point, away from Γ, VASP relaxed 117 defect structures with PBEsol, and then, with r²SCAN, the best at each charge that the defect held. A relaxation stops, often at its first step in the second functional, once it is predicted to gain under 4 meV more in the first or 8 meV in the second (16 after its first step), and that gain is counted. One that runs out of steps may have up to 50 meV left. The size correction (after Kumagai and Oba) uses a static permittivity of 7.6 to 7.8 by axis. Of the structures in PBEsol, 36 began from random distortions on the reported site, at charges of +1, 0, −1, −2 and −3. Where PBEsol left other forms near the best there, the lowest few were relaxed in r²SCAN too. Last, seven in PBEsol began from the best structure of a nearby charge. That stage found no clearly lower state that is counted. Each of two sites of Si had its own search through the charges. The numbers here are for the site Si1, on which the defect costs least in r²SCAN, to within 0.05 eV, at a charge of 0.", "The levels on the other site are only for information, and are from r²SCAN's energies in the first supercell, counted from HSE06's valence-band top. On Si2 it costs 0.22 eV more in mid-gap, and has (+1/0) at 0.61 eV; (0/−1) at 1.55 eV; (−1/−2) at 2.46 eV; (−2/−3) at 3.40 eV.", "Only the nearest neighbours are listed, so longer bonds may be left out.", "An element's sites are numbered in the order in which the structure lists them.", "Every value leaves out spin–orbit coupling, which in r²SCAN hardly changes the host's gap.", "The host was relaxed with its symmetry kept. On a coarser k-mesh that both codes took, VASP's gap with the supercell's PAW files differs from our DFT code's in HSE06 by +0.006 eV (+0.1%), and in DD-RSH-CAM by +0.043 eV (+0.6%). The conduction-band bottom is set by our DFT code's gap, so depths below it from VASP's cells would change by as much against VASP's own.", "DD-RSH-CAM's share of exact exchange comes from the electronic permittivity in r²SCAN, and wasn't made self-consistent. Fitted to the screening in the random-phase approximation on r²SCAN's bands, its inverse range is 1.46 Å⁻¹.", "The search can still miss a lower structure. In 91 settled defects of a random sample, twelve further random starting structures at each charge that they held lowered the least energy at some Fermi level by over 0.1 eV in 11, in r²SCAN's first supercell. The median of those falls was 0.4 eV (17% of the gap), and the largest 1.9 eV. Counting unstable charges too, 27 of 424 states fell by over 0.1 eV. This record's values include no such further random structures.", "To scale any error here, 0.1 eV is 1.6% of this crystal's gap in HSE06. The tests and other runs of ours that the methods' notes cite mostly used earlier builds of the programs."], "on r²SCAN": ["Aligned by the mean electrostatic potential, HSE06's valence-band top lies 0.71 eV below r²SCAN's, and its conduction-band bottom 0.09 eV above r²SCAN's, whose gap is 5.33 eV with the supercell's settings. Unless it is said below, a deep level stays put while those edges move, so its depth changes by that edge's shift.", "With r²SCAN, VASP also relaxed the states that are stable or nearly so in a larger supercell, of 168 atoms whose images lie 13.4 Å apart, and corrected them likewise. That changed their energies by −0.05 eV at +1, −0.04 eV at 0, −0.05 eV at −1, −0.08 eV at −2 and −0.12 eV at −3. The results include those changes, while the structures and the relaxation that follows a capture are the first cell's. Any other charge takes the change of the nearest one that was repeated. Counting from the valence-band top, the first cell alone gave (+1/0) at 0.72 eV; (0/−1) at 1.67 eV; (−1/−2) at 2.51 eV; (−2/−3) at 3.71 eV.", "At a charge of −3, it has 4 N at 2.08 to 2.53 Å, where Si had 4 N at 1.74 Å, and lies 0.7 Å off the site. At a charge of −2, with one unpaired electron and 69% of the atoms' spin on one Ag and one N, it has 4 N at 2.04 to 2.16 Å, where Si had 4 N at 1.74 Å, and lies 0.3 Å off the site. At a charge of −1, it has 4 N at 1.99 to 2.12 Å, where Si had 4 N at 1.74 Å. At a charge of 0, with one unpaired electron and 60% of the atoms' spin on one N and one Ag, it has 5 N at 1.99 to 2.37 Å, where Si had 4 N at 1.74 Å, and lies 0.3 Å off the site. At a charge of +1, with two unpaired electrons and 73% of the atoms' spin on one Ag and three N, it has 4 N at 1.96 to 2.06 Å, where Si had 4 N at 1.74 Å.", "Of that relaxation, 0.23 eV is the correction for the cell's size, mostly for the ions' polarisation beyond it. The motion and its forces are only those within the cell. By the forces that set off that motion, the phonons' mean energy is 78 meV. That makes the band 0.56 eV wide at half its height in the cold, and 0.59 eV at 300 K. The two states' parabolas cross 2.9 eV up, which is the classical barrier to capture without light. Any error in HSE06's gap passes into these energies. Stiff modes rule the phonons' mean energy, and far softer ones the atoms' motion, so that Huang–Rhys factor can't be trusted. This isn't the light of a transition within Ag's own d or f shells, which wasn't calculated. The electron is taken from its band's edge, though by this method it first traps itself in this crystal, by 0.35 eV, which would lower the zero-phonon line by as much. In our tests of an earlier version of this method in GaN, emission peaks were 0.15 to 0.9 eV too low, or 4 to 26% of its gap.", "Where Ag has a partly filled d or f shell, its levels are less sure, since r²SCAN misplaces such a shell. The spin isn't settled, since in the first supercell, with no unpaired electrons the charge of +1 lies only about 0.11 eV higher than with two; and with three unpaired electrons the charge of 0 lies only about 0.03 eV higher than with one; and with two unpaired electrons the charge of −1 lies only about 0.03 eV higher than with none.", "N₂ is taken as no richer than at 1000 K and 1 bar, and all else is at 0 K. With the Fermi level less than 0.64 eV below the conduction-band bottom its energy is below zero, so it would form until it had pushed the Fermi level back.", "The supercell's shape and volume were held, and the strain around this Ag reaches its images, so the formation energies may be too high or too low.", "The size correction reaches 2.3 eV in the first supercell, so the energy at a charge of −3 is less sure. HSE06 often makes so wide a gap too narrow, by a few tenths of an eV or, in the widest, by over 2 eV, so levels may lie further from one edge or both than is given, and one just inside the true gap may be missed. The edges' error also passes into the formation energies of charged states, and of those with a shallow or localised carrier.", "The chemical potentials rest on energies at 0 K in r²SCAN, by our DFT code, of the elements, the host and any competing phases, each relaxed within its symmetry and searched for lower magnetic states in small cells. Those phases were picked from lists of known and predicted crystals by earlier calculations and learned potentials' estimates, so one may have been missed. Unmeasured cells that seem to be only the host with a little of the guest weren't counted."], "on HSE06": ["Our DFT code then relaxed the perfect cell and eleven of the defect's structures in HSE06, on the same lattice. The perfect cell's atoms moved by up to 0.01 Å, which gained 0.01 eV, and the defect's structures were given the same moves beforehand. The valence-band top and the gap of 6.13 eV are HSE06's by our DFT code for the crystal's own cell, whose atoms were relaxed likewise, but on a k-mesh and with its symmetry kept. That hardly changed the gap.", "At each structure's end our DFT code searched for a lower electronic state, with the net spin free. The atoms were held in that search, so it can miss a state that is lower only once they have moved. For the states that count it found none more than 0.03 eV lower.", "At a charge of +1 the defect was also relaxed from the structure and spin that it first had in DD-RSH-CAM, which gave no clearly lower state that it holds tightly. At a charge of 0 the defect was also relaxed from the structure and spin that it first had in DD-RSH-CAM, which gave no clearly lower state that it holds tightly. At a charge of −1 the defect was also relaxed from the structure and spin that it first had in DD-RSH-CAM, which gave no clearly lower state that it holds tightly.", "With r²SCAN, VASP also relaxed the states that are stable or nearly so in a larger supercell, of 168 atoms whose images lie 13.4 Å apart, and corrected them likewise. That changed their energies by −0.05 eV at +1, −0.04 eV at 0, −0.05 eV at −1, −0.08 eV at −2 and −0.12 eV at −3. HSE06 wasn't run in that cell, and its energies at those charges are given the same changes. Any other charge takes the change of the nearest one that was repeated.", "As the Fermi level rises through the gap, the defect's charge goes from +1 to 0, then −1, then −2, then −3. (+1/0) lies 0.31 eV above the valence-band top and 5.82 eV below the conduction-band bottom. (0/−1) lies 1.31 eV above the valence-band top and 4.82 eV below the conduction-band bottom. (−1/−2) lies 2.14 eV above the valence-band top and 4.00 eV below the conduction-band bottom. (−2/−3) lies 3.42 eV above the valence-band top and 2.71 eV below the conduction-band bottom.", "Counting from the valence-band top, the study from r²SCAN's energies, in the same gap, has (+1/0) at 0.73 eV; (0/−1) at 1.65 eV; (−1/−2) at 2.48 eV; (−2/−3) at 3.67 eV.", "At a charge of −3, it has 4 N at 2.07 to 2.52 Å, where Si had 4 N at 1.74 Å, and lies 0.7 Å off the site. At a charge of −2, with one unpaired electron and 66% of the atoms' spin on one Ag and one N, it has 4 N at 2.04 to 2.15 Å, where Si had 4 N at 1.74 Å. At a charge of −1, it has 4 N at 1.96 to 2.12 Å, where Si had 4 N at 1.74 Å. At a charge of 0, with one unpaired electron and 56% of the atoms' spin on one N and one Ag, it has 5 N at 1.96 to 2.34 Å, where Si had 4 N at 1.74 Å, and lies 0.3 Å off the site. At a charge of +1, with two unpaired electrons and 71% of the atoms' spin on three N and one Ag, it has 4 N at 1.94 to 2.06 Å, where Si had 4 N at 1.74 Å, and lies 0.3 Å off the site.", "The defect's own relaxation in HSE06 gained 0.03 eV at +1, 0.02 eV at 0, 0.03 eV at −1, 0.02 eV at −2 and 0.01 eV at −3.", "At a charge of −3 the defect can capture a hole from the valence-band top, which frees 3.42 eV. The atoms then move, by 5.0 amu^½ Å in mass-weighted distance, and give 0.95 eV to phonons, so the emission peaks at 2.48 eV. Of that relaxation, 0.25 eV is the correction for the cell's size, mostly for the ions' polarisation beyond it. The motion and its forces are only those within the cell. By the forces that set off that motion, the phonons' mean energy is 67 meV. That makes the band 0.59 eV wide at half its height in the cold, and 0.64 eV at 300 K. The two states' parabolas cross 1.6 eV up, which is the classical barrier to capture without light. Any error in HSE06's gap passes into these energies. Stiff modes rule the phonons' mean energy, and far softer ones the atoms' motion, so that Huang–Rhys factor can't be trusted. This isn't the light of a transition within Ag's own d or f shells, which wasn't calculated. This hybrid's light, as it's calculated here, wasn't checked against measurement.", "Where Ag has a partly filled d or f shell, its levels are less sure, since its starting structures and spins come from semilocal functionals, and a hybrid too can misplace such a shell.", "HSE06 often makes so wide a gap too narrow, by a few tenths of an eV or, in the widest, by over 2 eV, so levels may lie further from one edge or both than is given, and one just inside the true gap may be missed.", "The search can miss holes that are trapped on separate anions, and the hybrid was given a further start for them only where its notes say so, on one choice of atoms. So a state with several holes may lie lower than any here, by some tenths of an eV or more, which would move or add levels on the valence band's side."], "on DD-RSH-CAM": ["Our DFT code then relaxed the perfect cell and ten of the defect's structures in DD-RSH-CAM, on the same lattice. The perfect cell's atoms moved by up to 0.02 Å, which gained 0.04 eV, and the defect's structures were given the same moves beforehand. The valence-band top and the gap of 7.26 eV are DD-RSH-CAM's by our DFT code for the crystal's own cell, whose atoms were relaxed likewise, but on a k-mesh and with its symmetry kept. That widened the gap by 0.02 eV. DD-RSH-CAM's share of exact exchange falls from 100% at short range to 25% at long range, which is the inverse of the crystal's electronic permittivity, and is half way between at 0.3 Å.", "At each structure's end our DFT code searched for a lower electronic state, with the net spin free. The atoms were held in that search, so it can miss a state that is lower only once they have moved. For the states that count it found none more than 0.03 eV lower.", "At a charge of +1 the defect was also relaxed from the structure and spin that it first had in HSE06, which gave no clearly lower state that it holds tightly. At a charge of +1 the defect was also relaxed from this hybrid's state at a charge of 0, with a further hole put on another N nearby, which gave no clearly lower state with that hole trapped.", "With r²SCAN, VASP also relaxed the states that are stable or nearly so in a larger supercell, of 168 atoms whose images lie 13.4 Å apart, and corrected them likewise. That changed their energies by −0.05 eV at +1, −0.04 eV at 0, −0.05 eV at −1, −0.08 eV at −2 and −0.12 eV at −3. DD-RSH-CAM wasn't run in that cell, and its energies at those charges are given the same changes. Any other charge takes the change of the nearest one that was repeated.", "As the Fermi level rises through the gap, the defect's charge goes from +1 to 0, then −1, then −2, then −3. (+1/0) lies 0.87 eV above the valence-band top and 6.39 eV below the conduction-band bottom. (0/−1) lies 1.81 eV above the valence-band top and 5.45 eV below the conduction-band bottom. (−1/−2) lies 2.74 eV above the valence-band top and 4.52 eV below the conduction-band bottom. (−2/−3) lies 4.05 eV above the valence-band top and 3.21 eV below the conduction-band bottom.", "Counting from the valence-band top, the study from r²SCAN's energies, in HSE06's gap of 6.1 eV, has (+1/0) at 0.73 eV; (0/−1) at 1.65 eV; (−1/−2) at 2.48 eV; (−2/−3) at 3.67 eV.", "At a charge of −3, it has 4 N at 2.08 to 2.53 Å, where Si had 4 N at 1.74 Å, and lies 0.7 Å off the site. At a charge of −2, with one unpaired electron and 70% of the atoms' spin on one Ag and one N, it has 4 N at 2.05 to 2.16 Å, where Si had 4 N at 1.74 Å. At a charge of −1, with two unpaired electrons and 80% of the atoms' spin on one Ag and three N, it has 4 N at 2.03 to 2.12 Å, where Si had 4 N at 1.74 Å. At a charge of 0, with three unpaired electrons and 79% of the atoms' spin on one Ag and four N, it has 4 N at 2.00 to 2.07 Å, where Si had 4 N at 1.74 Å. At a charge of +1, with two unpaired electrons and 56% of the atoms' spin on two N, it has 4 N at 1.91 to 2.27 Å, where Si had 4 N at 1.74 Å, and lies 0.4 Å off the site.", "The defect's own relaxation in DD-RSH-CAM gained 0.20 eV at +1, 0.03 eV at 0, 0.12 eV at −1, 0.03 eV at −2 and 0.02 eV at −3.", "At a charge of −3 the defect can capture a hole from the valence-band top, which frees 4.05 eV. The atoms then move, by 5.2 amu^½ Å in mass-weighted distance, and give 1.03 eV to phonons, so the emission peaks at 3.02 eV. Of that relaxation, 0.26 eV is the correction for the cell's size, mostly for the ions' polarisation beyond it. The motion and its forces are only those within the cell. By the forces that set off that motion, the phonons' mean energy is 74 meV. That makes the band 0.65 eV wide at half its height in the cold, and 0.69 eV at 300 K. The two states' parabolas cross 2.2 eV up, which is the classical barrier to capture without light. Any error in DD-RSH-CAM's gap passes into these energies. Stiff modes rule the phonons' mean energy, and far softer ones the atoms' motion, so that Huang–Rhys factor can't be trusted. This isn't the light of a transition within Ag's own d or f shells, which wasn't calculated. This hybrid's light, as it's calculated here, wasn't checked against measurement.", "Where Ag has a partly filled d or f shell, its levels are less sure, since its starting structures and spins come from semilocal functionals, and a hybrid too can misplace such a shell.", "The search can miss holes that are trapped on separate anions, and the hybrid was given a further start for them only where its notes say so, on one choice of atoms. So a state with several holes may lie lower than any here, by some tenths of an eV or more, which would move or add levels on the valence band's side.", "A further hole began with its spin parallel to the others. "]}, "run_times": ["HSE06 single point, with a search for lower states, in our DFT code, 2 runs (84 atoms): 182 to 377 s each on 8 vCPUs (AMD EPYC, Intel Xeon).", "HSE06 relaxation, with a search for lower states, in our DFT code, 12 runs (84 atoms): 106 to 4,250 s each on 8 vCPUs (AMD EPYC, Intel Xeon).", "HSE06 band edges of the host in our DFT code (28 atoms): 16 s on 16 vCPUs (AMD EPYC).", "HSE06 relaxation of the host's own cell in our DFT code (28 atoms): 45 s on 8 vCPUs (AMD EPYC).", "HSE06 band edges of the host in our DFT code (28 atoms): 135 s on 8 vCPUs (Intel Xeon).", "DD-RSH-CAM single point, with a search for lower states, in our DFT code, 2 runs (84 atoms): 237 to 726 s each on 8 vCPUs (AMD EPYC).", "DD-RSH-CAM relaxation, with a search for lower states, in our DFT code, 11 runs (84 atoms): 117 to 10,749 s each on 8 vCPUs (AMD EPYC, Intel Xeon).", "DD-RSH-CAM band edges of the host in our DFT code (28 atoms): 34 s on 16 vCPUs (AMD EPYC).", "DD-RSH-CAM relaxation of the host's own cell in our DFT code (28 atoms): 90 s on 8 vCPUs (AMD EPYC).", "DD-RSH-CAM band edges of the host in our DFT code (28 atoms): 92 s on 8 vCPUs (AMD EPYC).", "HSE06 single point of a reference in our DFT code, 2 runs (1 to 2 atoms): 13 to 20 s each on 8 vCPUs (AMD EPYC).", "r²SCAN single point, with a search for lower states, in our DFT code, 6 runs (84 atoms): 33 to 230 s each on 8 vCPUs (AMD EPYC, Intel Xeon).", "r²SCAN single point of a reference in our DFT code, 2 runs (1 to 2 atoms): 3 to 7 s each on 8 vCPUs (AMD EPYC).", "G₀W₀ of the host in our DFT code (28 atoms): 11 s on 16 vCPUs (AMD EPYC).", "G₀W₀ of a doped supercell in our DFT code, 2 runs (84 atoms): 89 to 118 s each on 16 vCPUs (Intel Xeon)."]}